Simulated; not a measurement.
{"title": "The binding of C–P pairs in Mo", "host": {"structure": "body-centred cubic", "space_group": "Im-3m (229)", "sites_in_the_supercell": 108, "its_shortest_side_Å": 13.4}, "method": "Plane-wave PAW DFT in VASP 6.6.1, at 0 K and with no zero-point energy, in one periodic supercell of the ideal crystal. The learned potential PET-MAD proposed starts, and r²SCAN relaxed them. PBEsol and RPBE are single points on those structures, scaled to each one's own volume, and might themselves prefer others. All three share r²SCAN's corrections for a denser k-mesh and for elastic images. Relaxations were at a fixed lattice, at 420 eV on a 2×2×2 Γ-centred mesh. The pairs' began shaken, and any symmetry that they nearly ended with was then made exact. The guests' values are from final single points at 500 eV, on a 3×3×3 Γ-centred mesh, with Gaussian smearing of 0.2 eV extrapolated to none. The denser mesh is 5×5×5 Γ-centred, with r²SCAN's density held, so VASP warns of its stress and forces, which aren't used. The potential relaxed 37 placings of the pair, and r²SCAN 4 of those: the nearest few, and the potential's lowest. So a lower form, or a bound one further apart, can have been missed. Of the forms that the potential's lowest led to, 1 lay over 0.12 eV above r²SCAN's lowest at the relaxations' settings, and went no further. Sites are compared without the correction for images, with a replaced atom going to the bulk. No run with a guest had spin.", "definitions": "A binding energy is the total energy of the two lone guests' cells, less that of the pair's cell and the perfect one, so it's positive where they attract. It's corrected for each cell's elastic energy with its periodic images, by point dipoles in an anisotropic continuum, from r²SCAN's stresses and stiffness in all three methods. Each guest is on the site that r²SCAN found lowest for it alone, of those listed as tried, and may shift in a pair. Only the lowest place of each sort is given, and another, such as a second kind of void, can lie within 0.03 eV. The host lacks only the atoms that the guests replace. No further vacancy, antisite or third guest takes part, and nothing precipitates, though any of those may lie far lower. Spins are collinear, with no spin–orbit coupling. A relaxation volume is that by which the free crystal would swell, and a moment is that in the atom's own sphere. A guest's neighbours are the host's atoms up to 0.35 Å beyond its nearest. A lone guest's offset of under 0.1 Å from its site may only be left from a shaken start.", "lab_check": "Pairs of a substitutional and an interstitial guest missed our mark against measurements. For O with Ti, V and Ta in Nb, r²SCAN binds too weakly by 0.19, 0.14 and 0.24 eV (27, 25 and 80%), so its mean error is 37% of their mean binding, where the mark was 30%. The signs and the order are right. Those measurements (Lauf and Altstetter, Acta Metall. 27, 1979) rest on a model of trapping in alloys of a few per cent. No other host, and no interstitial but O, was checked.", "known_errors": "The cell's size is probably the largest error. Going from 108 to 256 atoms moved r²SCAN's binding energy of the closest pair by 0.004 eV (2%) for Al–Al in Cu and 0.005 (10%) for Cu–Cu in Al, but by 0.08 (48%) for Ti–O in Al, whose greatest fell by 0.06 (60%). So one of under about 0.1 eV may be the cell's, even where the methods agree. Relaxing at the coarser settings can leave 0.02 eV, which is 20% of a weak binding of 0.1 eV. In five cases, denser meshes moved r²SCAN's by up to 0.024 eV (at most 14% of a case's largest), and the other two methods', with the shared correction, by up to 0.04 (at most 42%). In two, a higher cutoff with harder datasets moved them by up to 0.008 eV (5%). Those tests moved a lone guest's relaxation volume by up to 1.3 Å³ (20%). A harder search with the same potential, from another seed, found no lower pair in 6 of 6 cases. All these tests were in Al or Cu, but for one of the self-consistent mesh in Mo. Halving the smearing moves a binding energy by 0.005 eV on average (5% of a weak one), and by up to 0.025. No second code has repeated these values.", "host's_volume_per_atom_Å³": {"r²SCAN": 15.7, "PBEsol": 15.36, "RPBE": 16.04}, "lone_guests_in_r²SCAN": {"C": {"site": "between the sites", "other_sites_tried_eV_above_it": {"off-centre in a vacancy of Mo": 1.43}, "neighbours_Å": "2 Mo at 1.95, 4 Mo at 2.18", "Bader_charge": -1.49, "relaxation_volume_Å³": 8.7, "principal_elastic_dipoles_eV": [8.5, 8.5, 27.2]}, "P": {"site": "in place of Mo", "other_sites_tried_eV_above_it": {"between the sites": 3.84}, "neighbours_Å": "8 Mo at 2.72", "off_its_site_Å": 0.0, "Bader_charge": -1.01, "relaxation_volume_Å³": -3.9, "principal_elastic_dipoles_eV": [-6.7, -6.7, -6.7]}}, "pairs": [{"distance_Å": 1.76, "binding_energy_eV": {"r²SCAN": 0.909, "PBEsol": 0.885, "RPBE": 0.801}, "of_which_the_corrections_eV": {"for_images": -0.034, "to_the_densest_mesh": -0.093}, "r²SCAN": {"shared_neighbours": 0, "change_in_relaxation_volume_Å³": -2.4, "host's_largest_move_Å": 0.18, "C": {"neighbours_Å": "1 Mo at 2.06, 4 Mo at 2.21", "Bader_charge": -1.75}, "P": {"neighbours_Å": "4 Mo at 2.48, 1 Mo at 2.75", "off_its_site_Å": 0.49, "Bader_charge": -0.11}}}, {"distance_Å": 2.76, "binding_energy_eV": {"r²SCAN": -0.514, "PBEsol": -0.592, "RPBE": -0.476}, "of_which_the_corrections_eV": {"for_images": -0.006, "to_the_densest_mesh": -0.059}, "r²SCAN": {"shared_neighbours": 0, "change_in_relaxation_volume_Å³": 2.4, "host's_largest_move_Å": 0.36, "C": {"neighbours_Å": "2 Mo at 1.93, 1 Mo at 2.12, 2 Mo at 2.15", "Bader_charge": -1.36}, "P": {"neighbours_Å": "2 Mo at 2.48, 4 Mo at 2.71", "off_its_site_Å": 0.39, "Bader_charge": -0.9}}}, {"distance_Å": 3.54, "binding_energy_eV": {"r²SCAN": 0.111, "PBEsol": 0.117, "RPBE": 0.107}, "of_which_the_corrections_eV": {"for_images": -0.018, "to_the_densest_mesh": -0.045}, "r²SCAN": {"shared_neighbours": 2, "change_in_relaxation_volume_Å³": 0.0, "host's_largest_move_Å": 0.39, "C": {"neighbours_Å": "2 Mo at 1.95, 2 Mo at 2.16, 2 Mo at 2.21", "Bader_charge": -1.49}, "P": {"neighbours_Å": "2 Mo at 2.67, 2 Mo at 2.68, 2 Mo at 2.74, 2 Mo at 2.80", "off_its_site_Å": 0.07, "Bader_charge": -1.0}}}], "greatest_binding_energy_of_these_eV": {"r²SCAN": 0.909, "PBEsol": 0.885, "RPBE": 0.801}, "the_methods'_agreement": {"the_closest_form": "attracts in r²SCAN, PBEsol and RPBE", "each_method's_lowest_form": "attracts in r²SCAN, PBEsol and RPBE", "methods_that_prefer_another_form_than_r²SCAN's_by_over_0.02_eV": "none"}, "pairing_constant": {"about": "The number of pairs over the product of the lone guests' numbers, all three counted per host atom, in a dilute solution at equilibrium. It's summed over the listed forms that bind, each by its number of orientations, and has no vibrational or magnetic entropy, so it's good only to an order of magnitude at best. It's less sure where a lone guest rattles on its site, as F does in Cu, whose 24 orientations could as well count as one. The guests may not move fast enough to reach it.", "log10_at_100_°C": {"r²SCAN": 12.6, "PBEsol": 12.3, "RPBE": 11.1}, "log10_at_400_°C": {"r²SCAN": 7.1, "PBEsol": 6.9, "RPBE": 6.3}}, "atoms_near_r²SCAN's_lowest_pair_Å": "C 0.00 0.00 0.00; P 0.00 0.00 1.76; Mo 0.00 0.00 -2.06; Mo -1.55 1.55 -0.28; Mo -1.55 -1.55 -0.28; Mo 1.55 -1.55 -0.28; Mo 1.55 1.55 -0.28; Mo -1.57 -1.57 2.86; Mo 1.57 -1.57 2.86; Mo -1.57 1.57 2.86; Mo 1.57 1.57 2.86; Mo 0.00 0.00 4.51; Mo -3.19 0.00 1.28; Mo 0.00 3.19 1.28; Mo 0.00 -3.19 1.28; Mo 3.19 0.00 1.28", "doubts": ["Some of these results are doubtful; see the notes after them."], "notes_on_the_results": {"doubts": ["r²SCAN's binding energy is still +0.11 eV in the farthest form, so further shells, and the guests' periodic images, may matter too."]}, "run_times": ["a reference's energy against its size, by r²SCAN in VASP (1 atoms): 62 s on 32 vCPUs (AMD EPYC).", "a reference's energy against its size, by PBEsol in VASP (1 atoms): 46 s on 32 vCPUs (AMD EPYC).", "a reference's energy against its size, by RPBE in VASP (1 atoms): 48 s on 32 vCPUs (AMD EPYC).", "a relaxation by r²SCAN at the quick settings, in VASP, 12 runs (108 to 109 atoms): 2,053 to 13,450 s each on 32 vCPUs (AMD EPYC, Intel Xeon).", "the strained host, for its stiffness, by r²SCAN in VASP, 6 runs (1 atoms): 311 to 1,766 s each on 32 vCPUs (AMD EPYC).", "tests of the perfect cell for a distortion and a moment, by r²SCAN in VASP (108 atoms): 12,443 s on 32 vCPUs (AMD EPYC).", "a single point by r²SCAN at the final settings, and on a denser mesh with its density held, in VASP, 8 runs (108 to 109 atoms): 4,517 to 18,221 s each on 32 vCPUs (AMD EPYC, Intel Xeon).", "a search with the learned potential PET-MAD, 8 runs: 36 to 107 s each on 8 vCPUs (AMD EPYC).", "a single point by PBEsol at the final settings, in VASP, 6 runs (108 to 109 atoms): 833 to 2,250 s each on 32 vCPUs (AMD EPYC, Intel Xeon).", "a single point by RPBE at the final settings, in VASP, 6 runs (108 to 109 atoms): 1,189 to 2,436 s each on 32 vCPUs (AMD EPYC, Intel Xeon)."]}